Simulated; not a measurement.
{"formula": "C4H6O7Sr", "space_group": "P2_1", "property": "Raman spectrum", "method": {"name": "harmonic modes at Γ, from force constants by displacements in r²SCAN+rVV10, and Born charges and Raman tensors by perturbation theory in r²SCAN, with Placzek's formula for a powder's areas at 532 nm and 300 K, off resonance", "program": "The DFT code, with our own scripts for the modes, their symmetries and their areas", "known_error": "In our tests on 40 insulators, half of 110 measured Raman lines were met within 1.4%, and nine in ten within 7%; the line of largest area was the one that is measured strongest in 8 of 10 crystals (whose spectra we took from memory), and no efficiency was set against a measured one."}, "notes": ["Strongest means of largest area. Widths aren't calculated, and a narrow line may stand taller.", "Only a few kinds of bond are examined in naming a mode's motion, so it may also stretch others.", "Polar modes are given at their transverse frequencies, with only the Raman area that is scattered within about 15 cm⁻¹ of those. Their longitudinal and oblique waves scatter at other frequencies, and are left out of the lines, the total and the shares.", "Stability away from Γ wasn't calculated.", "The remaining notes are on the crystal's structure and ground state.", "The gap in r²SCAN+rVV10 is typically 20 to 30% too narrow, by our tests."], "caution": "Some of these results are doubtful; see the notes after them.", "structure": {"cell": {"a": 6.537, "b": 7.041, "c": 7.748, "beta": 98.17}, "sites": [["Sr", "2a", 0.1062, -0.0011, 0.105], ["H", "2a", 0.0925, 0.1452, 0.4608], ["H", "2a", 0.2144, 0.7451, 0.5362], ["H", "2a", 0.3578, 0.1602, 0.8221], ["H", "2a", 0.3786, 0.2106, 0.4096], ["H", "2a", 0.438, 0.5292, 0.4045], ["H", "2a", 0.5049, 0.0348, 0.9515], ["C", "2a", 0.1465, 0.4929, 0.2514], ["C", "2a", 0.2066, 0.5937, 0.5674], ["C", "2a", 0.2865, 0.4753, 0.4263], ["C", "2a", 0.3512, 0.5556, 0.7373], ["O", "2a", 0.0011, 0.5399, 0.5819], ["O", "2a", 0.0781, 0.344, 0.1744], ["O", "2a", 0.1106, 0.6571, 0.1895], ["O", "2a", 0.2788, 0.4987, 0.8693], ["O", "2a", 0.3043, 0.2867, 0.49], ["O", "2a", 0.3698, 0.0371, 0.8778], ["O", "2a", 0.4583, 0.0803, 0.2676]], "relaxed_in": "r²SCAN+rVV10", "starting_structure": "a measured one from the Crystallography Open Database"}, "values": {"lines_allowed_by_symmetry": 105, "strongest_line_cm-1": 53, "strongest_line_percent_of_area": 15, "strongest_line_efficiency_1e-9_per_cm_per_sr": 50, "total_efficiency_1e-9_per_cm_per_sr": 340, "lines": [{"frequency_cm-1": 53, "symmetry": "A", "area_percent_of_strongest": 100, "kinetic_energy_and_motion": "O 68%, Sr 16%"}, {"frequency_cm-1": 62, "symmetry": "A", "area_percent_of_strongest": 16, "kinetic_energy_and_motion": "O 46%, Sr 36%"}, {"frequency_cm-1": 72, "symmetry": "B", "area_percent_of_strongest": 23, "kinetic_energy_and_motion": "O 85%; shifts H₂O groups"}, {"frequency_cm-1": 83, "symmetry": "A", "area_percent_of_strongest": 4, "kinetic_energy_and_motion": "O 70%, Sr 18%"}, {"frequency_cm-1": 89, "symmetry": "B", "area_percent_of_strongest": 30, "kinetic_energy_and_motion": "O 85%"}, {"frequency_cm-1": 93, "symmetry": "A", "area_percent_of_strongest": 5, "kinetic_energy_and_motion": "O 60%, Sr 26%"}, {"frequency_cm-1": 112, "symmetry": "B", "area_percent_of_strongest": "<1", "kinetic_energy_and_motion": "Sr 46%, O 38%"}, {"frequency_cm-1": 118, "symmetry": "A", "area_percent_of_strongest": 7, "kinetic_energy_and_motion": "O 75%"}, {"frequency_cm-1": 121, "symmetry": "B", "area_percent_of_strongest": 8, "kinetic_energy_and_motion": "O 73%"}, {"frequency_cm-1": 121, "symmetry": "A", "area_percent_of_strongest": 7, "kinetic_energy_and_motion": "O 68%, C 15%"}, {"frequency_cm-1": 135, "symmetry": "B", "area_percent_of_strongest": 4, "kinetic_energy_and_motion": "O 78%; turns C₄H₄O₆ groups"}, {"frequency_cm-1": 137, "symmetry": "A", "area_percent_of_strongest": 2, "kinetic_energy_and_motion": "O 63%, Sr 25%"}, {"frequency_cm-1": 145, "symmetry": "B", "area_percent_of_strongest": 2, "kinetic_energy_and_motion": "O 65%, Sr 21%"}, {"frequency_cm-1": 153, "symmetry": "A", "area_percent_of_strongest": 4, "kinetic_energy_and_motion": "O 66%, Sr 24%"}, {"frequency_cm-1": 158, "symmetry": "B", "area_percent_of_strongest": 16, "kinetic_energy_and_motion": "O 83%; bends C₄H₄O₆ groups"}, {"frequency_cm-1": 172, "symmetry": "B", "area_percent_of_strongest": 2, "kinetic_energy_and_motion": "O 68%, Sr 17%"}, {"frequency_cm-1": 176, "symmetry": "A", "area_percent_of_strongest": 4, "kinetic_energy_and_motion": "O 69%, Sr 16%"}, {"frequency_cm-1": 184, "symmetry": "A", "area_percent_of_strongest": 2, "kinetic_energy_and_motion": "O 67%, Sr 21%"}, {"frequency_cm-1": 184, "symmetry": "B", "area_percent_of_strongest": 3, "kinetic_energy_and_motion": "O 59%, Sr 19%, C 15%"}, {"frequency_cm-1": 190, "symmetry": "A", "area_percent_of_strongest": 3, "kinetic_energy_and_motion": "O 77%, C 15%"}, {"frequency_cm-1": 195, "symmetry": "B", "area_percent_of_strongest": "<1", "kinetic_energy_and_motion": "O 61%, Sr 24%"}, {"frequency_cm-1": 201, "symmetry": "A", "area_percent_of_strongest": "<1", "kinetic_energy_and_motion": "O 70%, C 18%"}, {"frequency_cm-1": 208, "symmetry": "B", "area_percent_of_strongest": 2, "kinetic_energy_and_motion": "O 45%, C 26%, Sr 25%"}, {"frequency_cm-1": 212, "symmetry": "A", "area_percent_of_strongest": 2, "kinetic_energy_and_motion": "O 65%, Sr 24%"}, {"frequency_cm-1": 212, "symmetry": "B", "area_percent_of_strongest": "<1", "kinetic_energy_and_motion": "O 71%, Sr 23%"}, {"frequency_cm-1": 229, "symmetry": "B", "area_percent_of_strongest": "<1", "kinetic_energy_and_motion": "O 82%"}, {"frequency_cm-1": 236, "symmetry": "B", "area_percent_of_strongest": "<1", "kinetic_energy_and_motion": "O 82%; bends C₄H₄O₆ groups"}, {"frequency_cm-1": 239, "symmetry": "A", "area_percent_of_strongest": 1, "kinetic_energy_and_motion": "O 72%, Sr 15%"}, {"frequency_cm-1": 262, "symmetry": "A", "area_percent_of_strongest": 1, "kinetic_energy_and_motion": "O 76%"}, {"frequency_cm-1": 275, "symmetry": "A", "area_percent_of_strongest": 3, "kinetic_energy_and_motion": "O 84%; bends C₄H₄O₆ groups"}, {"frequency_cm-1": 298, "symmetry": "B", "area_percent_of_strongest": 1, "kinetic_energy_and_motion": "O 77%, C 17%; bends C₄H₄O₆ groups"}, {"frequency_cm-1": 320, "symmetry": "A", "area_percent_of_strongest": 2, "kinetic_energy_and_motion": "O 86%; bends C₄H₄O₆ groups"}, {"frequency_cm-1": 337, "symmetry": "B", "area_percent_of_strongest": 1, "kinetic_energy_and_motion": "H 63%, O 31%; turns H₂O groups"}, {"frequency_cm-1": 344, "symmetry": "B", "area_percent_of_strongest": "<1", "kinetic_energy_and_motion": "O 64%, H 28%; bends C₄H₄O₆ groups"}, {"frequency_cm-1": 361, "symmetry": "B", "area_percent_of_strongest": "<1", "kinetic_energy_and_motion": "O 86%; bends C₄H₄O₆ groups"}, {"frequency_cm-1": 376, "symmetry": "A", "area_percent_of_strongest": 3, "kinetic_energy_and_motion": "O 88%; bends C₄H₄O₆ groups"}, {"frequency_cm-1": 380, "symmetry": "A", "area_percent_of_strongest": 2, "kinetic_energy_and_motion": "H 70%, O 27%; turns H₂O groups"}, {"frequency_cm-1": 393, "symmetry": "B", "area_percent_of_strongest": "<1", "kinetic_energy_and_motion": "O 88%; bends C₄H₄O₆ groups"}, {"frequency_cm-1": 411, "symmetry": "A", "area_percent_of_strongest": 4, "kinetic_energy_and_motion": "O 71%, H 19%; bends C₄H₄O₆ groups"}, {"frequency_cm-1": 503, "symmetry": "A", "area_percent_of_strongest": "<1", "kinetic_energy_and_motion": "H 72%, O 19%; turns H₂O groups"}, {"frequency_cm-1": 514, "symmetry": "B", "area_percent_of_strongest": 1, "kinetic_energy_and_motion": "H 46%, O 39%"}, {"frequency_cm-1": 518, "symmetry": "A", "area_percent_of_strongest": 3, "kinetic_energy_and_motion": "O 58%, H 24%, C 18%; bends C₄H₄O₆ groups"}, {"frequency_cm-1": 529, "symmetry": "B", "area_percent_of_strongest": 2, "kinetic_energy_and_motion": "H 47%, O 43%"}, {"frequency_cm-1": 541, "symmetry": "B", "area_percent_of_strongest": 2, "kinetic_energy_and_motion": "O 70%, C 23%; bends C₄H₄O₆ groups"}, {"frequency_cm-1": 546, "symmetry": "A", "area_percent_of_strongest": 6, "kinetic_energy_and_motion": "O 74%, C 22%; bends C₄H₄O₆ groups"}, {"frequency_cm-1": 594, "symmetry": "B", "area_percent_of_strongest": "<1", "kinetic_energy_and_motion": "C 54%, O 38%; bends C₄H₄O₆ groups"}, {"frequency_cm-1": 601, "symmetry": "A", "area_percent_of_strongest": 1, "kinetic_energy_and_motion": "C 58%, O 35%; bends C₄H₄O₆ groups"}, {"frequency_cm-1": 611, "symmetry": "A", "area_percent_of_strongest": 10, "kinetic_energy_and_motion": "C 60%, O 30%; bends C₄H₄O₆ groups"}, {"frequency_cm-1": 615, "symmetry": "B", "area_percent_of_strongest": 3, "kinetic_energy_and_motion": "C 60%, O 30%; bends C₄H₄O₆ groups"}, {"frequency_cm-1": 697, "symmetry": "A", "area_percent_of_strongest": "<1", "kinetic_energy_and_motion": "O 43%, C 33%, H 24%; bends C₄H₄O₆ groups"}, {"frequency_cm-1": 701, "symmetry": "B", "area_percent_of_strongest": 1, "kinetic_energy_and_motion": "O 43%, C 38%, H 19%; bends C₄H₄O₆ groups"}, {"frequency_cm-1": 751, "symmetry": "A", "area_percent_of_strongest": "<1", "kinetic_energy_and_motion": "H 95%; bends C₄H₄O₆ groups"}, {"frequency_cm-1": 758, "symmetry": "B", "area_percent_of_strongest": 1, "kinetic_energy_and_motion": "H 84%; bends C₄H₄O₆ groups"}, {"frequency_cm-1": 761, "symmetry": "A", "area_percent_of_strongest": 5, "kinetic_energy_and_motion": "H 70%, C 17%; turns H₂O groups"}, {"frequency_cm-1": 777, "symmetry": "B", "area_percent_of_strongest": "<1", "kinetic_energy_and_motion": "H 80%"}, {"frequency_cm-1": 833, "symmetry": "B", "area_percent_of_strongest": "<1", "kinetic_energy_and_motion": "O 46%, C 41%; bends C₄H₄O₆ groups"}, {"frequency_cm-1": 838, "symmetry": "A", "area_percent_of_strongest": 9, "kinetic_energy_and_motion": "O 49%, C 40%; bends C₄H₄O₆ groups"}, {"frequency_cm-1": 843, "symmetry": "A", "area_percent_of_strongest": 3, "kinetic_energy_and_motion": "C 60%, O 26%; bends C₄H₄O₆ groups"}, {"frequency_cm-1": 860, "symmetry": "B", "area_percent_of_strongest": "<1", "kinetic_energy_and_motion": "C 60%, O 27%; bends C₄H₄O₆ groups"}, {"frequency_cm-1": 895, "symmetry": "B", "area_percent_of_strongest": 3, "kinetic_energy_and_motion": "C 55%, H 24%, O 20%"}, {"frequency_cm-1": 897, "symmetry": "A", "area_percent_of_strongest": 16, "kinetic_energy_and_motion": "C 53%, H 26%, O 21%"}, {"frequency_cm-1": 935, "symmetry": "A", "area_percent_of_strongest": 4, "kinetic_energy_and_motion": "O 44%, C 39%, H 17%; stretches C–C"}, {"frequency_cm-1": 937, "symmetry": "B", "area_percent_of_strongest": "<1", "kinetic_energy_and_motion": "O 43%, C 40%, H 17%; stretches C–C"}, {"frequency_cm-1": 1000, "symmetry": "B", "area_percent_of_strongest": 1, "kinetic_energy_and_motion": "H 80%; bends C₄H₄O₆ groups"}, {"frequency_cm-1": 1008, "symmetry": "A", "area_percent_of_strongest": 7, "kinetic_energy_and_motion": "H 62%, C 20%, O 18%; bends C₄H₄O₆ groups"}, {"frequency_cm-1": 1016, "symmetry": "B", "area_percent_of_strongest": 1, "kinetic_energy_and_motion": "C 49%, H 27%, O 24%"}, {"frequency_cm-1": 1016, "symmetry": "A", "area_percent_of_strongest": 4, "kinetic_energy_and_motion": "H 44%, C 40%, O 17%"}, {"frequency_cm-1": 1068, "symmetry": "A", "area_percent_of_strongest": 3, "kinetic_energy_and_motion": "C 59%, O 30%; stretches C–O"}, {"frequency_cm-1": 1078, "symmetry": "B", "area_percent_of_strongest": "<1", "kinetic_energy_and_motion": "C 54%, O 32%; stretches C–O"}, {"frequency_cm-1": 1133, "symmetry": "B", "area_percent_of_strongest": 1, "kinetic_energy_and_motion": "C 67%, O 24%; stretches C–O"}, {"frequency_cm-1": 1135, "symmetry": "A", "area_percent_of_strongest": 1, "kinetic_energy_and_motion": "C 65%, O 25%; stretches C–O"}, {"frequency_cm-1": 1244, "symmetry": "A", "area_percent_of_strongest": 3, "kinetic_energy_and_motion": "H 70%, C 27%; bends C₄H₄O₆ groups"}, {"frequency_cm-1": 1248, "symmetry": "B", "area_percent_of_strongest": 2, "kinetic_energy_and_motion": "H 71%, C 27%; bends C₄H₄O₆ groups"}, {"frequency_cm-1": 1255, "symmetry": "B", "area_percent_of_strongest": 9, "kinetic_energy_and_motion": "H 77%, C 22%; bends C₄H₄O₆ groups"}, {"frequency_cm-1": 1279, "symmetry": "A", "area_percent_of_strongest": 4, "kinetic_energy_and_motion": "H 70%, C 28%; bends C₄H₄O₆ groups"}, {"frequency_cm-1": 1313, "symmetry": "B", "area_percent_of_strongest": 4, "kinetic_energy_and_motion": "H 78%, C 18%; bends C₄H₄O₆ groups"}, {"frequency_cm-1": 1316, "symmetry": "A", "area_percent_of_strongest": 4, "kinetic_energy_and_motion": "H 86%; bends C₄H₄O₆ groups"}, {"frequency_cm-1": 1317, "symmetry": "A", "area_percent_of_strongest": 3, "kinetic_energy_and_motion": "H 75%, C 21%; bends C₄H₄O₆ groups"}, {"frequency_cm-1": 1344, "symmetry": "B", "area_percent_of_strongest": "<1", "kinetic_energy_and_motion": "H 73%, C 21%; bends C₄H₄O₆ groups"}, {"frequency_cm-1": 1422, "symmetry": "A", "area_percent_of_strongest": 10, "kinetic_energy_and_motion": "C 57%, O 37%; stretches C–O symmetrically"}, {"frequency_cm-1": 1428, "symmetry": "B", "area_percent_of_strongest": 1, "kinetic_energy_and_motion": "C 52%, O 32%, H 16%; stretches C–O symmetrically"}, {"frequency_cm-1": 1450, "symmetry": "B", "area_percent_of_strongest": 2, "kinetic_energy_and_motion": "C 50%, O 32%, H 17%; stretches C–O symmetrically"}, {"frequency_cm-1": 1458, "symmetry": "A", "area_percent_of_strongest": 24, "kinetic_energy_and_motion": "C 53%, O 32%, H 15%; stretches C–O symmetrically"}, {"frequency_cm-1": 1461, "symmetry": "A", "area_percent_of_strongest": 5, "kinetic_energy_and_motion": "H 67%, C 22%; bends C₄H₄O₆ groups"}, {"frequency_cm-1": 1470, "symmetry": "B", "area_percent_of_strongest": 2, "kinetic_energy_and_motion": "H 56%, C 32%; bends C₄H₄O₆ groups"}, {"frequency_cm-1": 1512, "symmetry": "A", "area_percent_of_strongest": 5, "kinetic_energy_and_motion": "H 81%; bends C₄H₄O₆ groups"}, {"frequency_cm-1": 1513, "symmetry": "B", "area_percent_of_strongest": "<1", "kinetic_energy_and_motion": "H 84%; bends C₄H₄O₆ groups"}, {"frequency_cm-1": 1584, "symmetry": "A", "area_percent_of_strongest": "<1", "kinetic_energy_and_motion": "C 71%, O 27%; stretches C–O antisymmetrically"}, {"frequency_cm-1": 1600, "symmetry": "B", "area_percent_of_strongest": "<1", "kinetic_energy_and_motion": "C 65%, O 26%; stretches C–O antisymmetrically"}, {"frequency_cm-1": 1605, "symmetry": "B", "area_percent_of_strongest": 3, "kinetic_energy_and_motion": "C 70%, O 27%; stretches C–O antisymmetrically"}, {"frequency_cm-1": 1606, "symmetry": "A", "area_percent_of_strongest": 3, "kinetic_energy_and_motion": "C 51%, H 27%, O 22%; stretches C–O antisymmetrically"}, {"frequency_cm-1": 1623, "symmetry": "A", "area_percent_of_strongest": 1, "kinetic_energy_and_motion": "H 69%, C 19%; bends H₂O groups"}, {"frequency_cm-1": 1642, "symmetry": "B", "area_percent_of_strongest": "<1", "kinetic_energy_and_motion": "H 86%; bends H₂O groups"}, {"frequency_cm-1": 3010, "symmetry": "A", "area_percent_of_strongest": 97, "kinetic_energy_and_motion": "H 93%; stretches O–H"}, {"frequency_cm-1": 3024, "symmetry": "B", "area_percent_of_strongest": 9, "kinetic_energy_and_motion": "H 93%"}, {"frequency_cm-1": 3029, "symmetry": "A", "area_percent_of_strongest": 12, "kinetic_energy_and_motion": "H 92%; stretches C–H"}, {"frequency_cm-1": 3031, "symmetry": "B", "area_percent_of_strongest": 9, "kinetic_energy_and_motion": "H 92%; stretches C–H"}, {"frequency_cm-1": 3036, "symmetry": "B", "area_percent_of_strongest": 2, "kinetic_energy_and_motion": "H 92%; stretches C–H"}, {"frequency_cm-1": 3043, "symmetry": "A", "area_percent_of_strongest": 14, "kinetic_energy_and_motion": "H 93%; stretches C–H"}, {"frequency_cm-1": 3256, "symmetry": "A", "area_percent_of_strongest": 21, "kinetic_energy_and_motion": "H 94%; stretches O–H"}, {"frequency_cm-1": 3282, "symmetry": "B", "area_percent_of_strongest": 16, "kinetic_energy_and_motion": "H 94%; stretches O–H"}, {"frequency_cm-1": 3428, "symmetry": "A", "area_percent_of_strongest": 41, "kinetic_energy_and_motion": "H 94%; stretches O–H"}, {"frequency_cm-1": 3436, "symmetry": "B", "area_percent_of_strongest": "<1", "kinetic_energy_and_motion": "H 95%; stretches O–H"}, {"frequency_cm-1": 3758, "symmetry": "A", "area_percent_of_strongest": 17, "kinetic_energy_and_motion": "H 94%; stretches O–H"}, {"frequency_cm-1": 3762, "symmetry": "B", "area_percent_of_strongest": 3, "kinetic_energy_and_motion": "H 94%; stretches O–H"}], "optical_modes_by_where_symmetry_allows_them": {"Raman and infrared": "53A + 52B"}, "mean_electronic_permittivity": 2.47}, "ground_state": {"method": "r²SCAN+rVV10", "program": "dft", "energy_above_hull_meV_per_atom": 120, "magnetic_order": "none"}, "notes_on_the_results": {"notes": ["The line at 3010 cm⁻¹ is 97% as strong as the strongest, so a small error could make them change places.", "For the three strongest lines, the sites with at least 15% of the kinetic energy are: O4 (43%) and Sr (16%) in the A line at 53 cm⁻¹; H4 (69%) and H5 (16%) in the A line at 3010 cm⁻¹; H6 (93%) in the A line at 3428 cm⁻¹. An element's sites are numbered in the structure's order.", "The remaining notes are on the crystal's structure and ground state.", "Learned potentials relaxed some other structures of this formula and put them higher, and DFT didn't calculate them, so one may still be lower."]}, "run_times": {"this_property": ["r²SCAN+rVV10 finite-difference Γ-point phonons with their ground state (36 atoms, 36 k-points): 6.4 min on 16 vCPUs (AMD EPYC).", "r²SCAN DFPT permittivity and Born charges with their ground state (36 atoms, 36 k-points, further k-points of its own for the field's response): 44 s on 4 vCPUs (Intel Xeon Platinum 8488C).", "r²SCAN DFPT Raman tensors and χ⁽²⁾ with their ground state (36 atoms, 18 k-points, 3×3×3 k-mesh for the density and further k-points of its own for the field's response): 79 s on 16 vCPUs (AMD EPYC).", "Together these used 2.1 vCPU-hours."]}}